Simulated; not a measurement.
{"series": "Core levels after a step on several surfaces: first SiH(NMe₂)₃ binds at X–H and loses NMe₂ as HNMe₂; and in this step the grafted group's NMe₂ gives a hydrogen to the central atom and leaves", "what_changes": "the surface", "about": "These values are gathered from the members' own records, and the series may have further members that aren't given here. A pair of members is compared in the methods that have both. The methods disagree on it if two put it in opposite orders, each by more than any stated margin, and it's otherwise too close to tell if one is within that margin. Signs are counted likewise. A percentage is null where the mean size is within the margin. Agreement between methods doesn't show that they're right.", "quantities": [{"quantity": "Si 2p3/2 binding energy from the clean face's vacuum level, in eV", "methods_and_checks": ["Plane-wave PAW DFT in VASP 6.6.1, as the difference of total energies with and without a core hole, corrected on a surface for the hole's periodic images. Each functional takes the same structure, which r²SCAN+rVV10 in our DFT code relaxed, mostly from a learned potential's proposal. Each element's binding energies are tied to one measured line, so the functionals' agreement on their size shows little, and it's their changes between members that test them. The runs have a frozen core, and on our test molecules r²SCAN's 2p shifts of Al, Si, P and S were on average 6 to 7% larger than all-electron PySCF's, by up to 0.6 eV, and some metals' were off by as large a share or more. A small shift whose initial- and final-state parts nearly cancel can be off by a larger one. A member with unlike atoms of an element gives the sort that its note names. Unless the quantity names an element, that atom can be of another element from one member to the next, as the one that binds comes first. Outside metals each face has its own zero, its vacuum level, so a change of binding energy between faces includes that of their potentials, and spectra wouldn't show it as it stands. Members can differ in their site and coverage, and their own records have the known errors."], "members": [{"member": "amorphous SiO₂ with 4.1 OH per nm²", "note": "2p3/2 of Si in C2H8NSi, bonded to 2 H and N, and to O of the surface; its sort is unchecked against measurements", "r²SCAN": 107.63, "HSE06": 107.66, "PBEsol": 107.51}, {"member": "α-cristobalite SiO₂(101) with 4.9 single silanols per nm²", "note": "2p3/2 of Si in C2H8NSi, bonded to 2 H and N, and to O of the surface; its sort is unchecked against measurements", "r²SCAN": 107.55, "HSE06": 107.59, "PBEsol": 107.44}], "agreement": {"margin": 0.1, "all methods": {"on_each_member's_sign": {"agree": 2, "disagree": 0}, "on_each_pair's_order": {"agree": 0, "disagree": 0, "too_close_to_tell": 1}}, "HSE06 against r²SCAN": {"on_each_member's_sign": {"agree": 2, "disagree": 0}, "on_each_pair's_order": {"agree": 0, "disagree": 0, "too_close_to_tell": 1}, "mean_difference": 0.035, "mean_absolute_difference_as_percent_of_the_mean_size": 0.0, "mean_absolute_difference_in_changes_between_members_as_percent_of_their_mean_size": null}, "PBEsol against r²SCAN": {"on_each_member's_sign": {"agree": 2, "disagree": 0}, "on_each_pair's_order": {"agree": 0, "disagree": 0, "too_close_to_tell": 1}, "mean_difference": -0.115, "mean_absolute_difference_as_percent_of_the_mean_size": 0.1, "mean_absolute_difference_in_changes_between_members_as_percent_of_their_mean_size": null}}}, {"quantity": "N 1s binding energy from the clean face's vacuum level, in eV", "methods_and_checks": ["Plane-wave PAW DFT in VASP 6.6.1, as the difference of total energies with and without a core hole, corrected on a surface for the hole's periodic images. Each functional takes the same structure, which r²SCAN+rVV10 in our DFT code relaxed, mostly from a learned potential's proposal. Each element's binding energies are tied to one measured line, so the functionals' agreement on their size shows little, and it's their changes between members that test them. The runs have a frozen core, and on our test molecules r²SCAN's 2p shifts of Al, Si, P and S were on average 6 to 7% larger than all-electron PySCF's, by up to 0.6 eV, and some metals' were off by as large a share or more. A small shift whose initial- and final-state parts nearly cancel can be off by a larger one. A member with unlike atoms of an element gives the sort that its note names. Unless the quantity names an element, that atom can be of another element from one member to the next, as the one that binds comes first. Outside metals each face has its own zero, its vacuum level, so a change of binding energy between faces includes that of their potentials, and spectra wouldn't show it as it stands. Members can differ in their site and coverage, and their own records have the known errors."], "members": [{"member": "amorphous SiO₂ with 4.1 OH per nm²", "note": "1s of N in C2H8NSi, bonded to 2 C and Si; its sort is unchecked against measurements", "r²SCAN": 404.83, "HSE06": 404.86, "PBEsol": 404.96}, {"member": "α-cristobalite SiO₂(101) with 4.9 single silanols per nm²", "note": "1s of N in C2H8NSi, bonded to 2 C and Si; its sort is unchecked against measurements", "r²SCAN": 404.81, "HSE06": 404.86, "PBEsol": 404.96}], "agreement": {"margin": 0.1, "all methods": {"on_each_member's_sign": {"agree": 2, "disagree": 0}, "on_each_pair's_order": {"agree": 0, "disagree": 0, "too_close_to_tell": 1}}, "HSE06 against r²SCAN": {"on_each_member's_sign": {"agree": 2, "disagree": 0}, "on_each_pair's_order": {"agree": 0, "disagree": 0, "too_close_to_tell": 1}, "mean_difference": 0.04, "mean_absolute_difference_as_percent_of_the_mean_size": 0.0, "mean_absolute_difference_in_changes_between_members_as_percent_of_their_mean_size": null}, "PBEsol against r²SCAN": {"on_each_member's_sign": {"agree": 2, "disagree": 0}, "on_each_pair's_order": {"agree": 0, "disagree": 0, "too_close_to_tell": 1}, "mean_difference": 0.14, "mean_absolute_difference_as_percent_of_the_mean_size": 0.0, "mean_absolute_difference_in_changes_between_members_as_percent_of_their_mean_size": null}}}, {"quantity": "C 1s binding energy from the clean face's vacuum level, in eV", "methods_and_checks": ["Plane-wave PAW DFT in VASP 6.6.1, as the difference of total energies with and without a core hole, corrected on a surface for the hole's periodic images. Each functional takes the same structure, which r²SCAN+rVV10 in our DFT code relaxed, mostly from a learned potential's proposal. Each element's binding energies are tied to one measured line, so the functionals' agreement on their size shows little, and it's their changes between members that test them. The runs have a frozen core, and on our test molecules r²SCAN's 2p shifts of Al, Si, P and S were on average 6 to 7% larger than all-electron PySCF's, by up to 0.6 eV, and some metals' were off by as large a share or more. A small shift whose initial- and final-state parts nearly cancel can be off by a larger one. A member with unlike atoms of an element gives the sort that its note names. Unless the quantity names an element, that atom can be of another element from one member to the next, as the one that binds comes first. Outside metals each face has its own zero, its vacuum level, so a change of binding energy between faces includes that of their potentials, and spectra wouldn't show it as it stands. Members can differ in their site and coverage, and their own records have the known errors."], "members": [{"member": "amorphous SiO₂ with 4.1 OH per nm²", "note": "1s of C in C2H8NSi, bonded to 3 H and N; its sort is unchecked against measurements", "r²SCAN": 291.4, "HSE06": 291.42, "PBEsol": 291.33}, {"member": "α-cristobalite SiO₂(101) with 4.9 single silanols per nm²", "note": "1s of C in C2H8NSi, bonded to 3 H and N; its sort is unchecked against measurements", "r²SCAN": 291.39, "HSE06": 291.41, "PBEsol": 291.34}], "agreement": {"margin": 0.1, "all methods": {"on_each_member's_sign": {"agree": 2, "disagree": 0}, "on_each_pair's_order": {"agree": 0, "disagree": 0, "too_close_to_tell": 1}}, "HSE06 against r²SCAN": {"on_each_member's_sign": {"agree": 2, "disagree": 0}, "on_each_pair's_order": {"agree": 0, "disagree": 0, "too_close_to_tell": 1}, "mean_difference": 0.02, "mean_absolute_difference_as_percent_of_the_mean_size": 0.0, "mean_absolute_difference_in_changes_between_members_as_percent_of_their_mean_size": null}, "PBEsol against r²SCAN": {"on_each_member's_sign": {"agree": 2, "disagree": 0}, "on_each_pair's_order": {"agree": 0, "disagree": 0, "too_close_to_tell": 1}, "mean_difference": -0.06, "mean_absolute_difference_as_percent_of_the_mean_size": 0.0, "mean_absolute_difference_in_changes_between_members_as_percent_of_their_mean_size": null}}}, {"quantity": "shift from the substrate's own line, of a surface atom that the species has changed, in eV", "methods_and_checks": ["Plane-wave PAW DFT in VASP 6.6.1, as the difference of total energies with and without a core hole, corrected on a surface for the hole's periodic images. Each functional takes the same structure, which r²SCAN+rVV10 in our DFT code relaxed, mostly from a learned potential's proposal. Each element's binding energies are tied to one measured line, so the functionals' agreement on their size shows little, and it's their changes between members that test them. The runs have a frozen core, and on our test molecules r²SCAN's 2p shifts of Al, Si, P and S were on average 6 to 7% larger than all-electron PySCF's, by up to 0.6 eV, and some metals' were off by as large a share or more. A small shift whose initial- and final-state parts nearly cancel can be off by a larger one. A member with unlike atoms of an element gives the sort that its note names. Unless the quantity names an element, that atom can be of another element from one member to the next, as the one that binds comes first. Outside metals each face has its own zero, its vacuum level, so a change of binding energy between faces includes that of their potentials, and spectra wouldn't show it as it stands. Members can differ in their site and coverage, and their own records have the known errors."], "members": [{"member": "amorphous SiO₂ with 4.1 OH per nm²", "note": "1s of surface O bonded to Si, and to Si of the species; its sort is unchecked against measurements", "r²SCAN": 0.03, "HSE06": 0.02, "PBEsol": 0.07}, {"member": "α-cristobalite SiO₂(101) with 4.9 single silanols per nm²", "note": "1s of surface O bonded to Si, and to Si of the species; its sort is unchecked against measurements", "r²SCAN": 0.07, "HSE06": 0.04, "PBEsol": 0.1}], "agreement": {"margin": 0.1, "all methods": {"on_each_member's_sign": {"agree": 0, "disagree": 0, "too_close_to_tell": 2}, "on_each_pair's_order": {"agree": 0, "disagree": 0, "too_close_to_tell": 1}}, "HSE06 against r²SCAN": {"on_each_member's_sign": {"agree": 0, "disagree": 0, "too_close_to_tell": 2}, "on_each_pair's_order": {"agree": 0, "disagree": 0, "too_close_to_tell": 1}, "mean_difference": -0.02, "mean_absolute_difference_as_percent_of_the_mean_size": null, "mean_absolute_difference_in_changes_between_members_as_percent_of_their_mean_size": null}, "PBEsol against r²SCAN": {"on_each_member's_sign": {"agree": 0, "disagree": 0, "too_close_to_tell": 2}, "on_each_pair's_order": {"agree": 0, "disagree": 0, "too_close_to_tell": 1}, "mean_difference": 0.035, "mean_absolute_difference_as_percent_of_the_mean_size": null, "mean_absolute_difference_in_changes_between_members_as_percent_of_their_mean_size": null}}}]}